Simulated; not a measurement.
{"formula": "KNbS2", "space_group": "P6_3/mmc", "property": "point defect", "of": {"defect": "Cl on S's site"}, "method": {"name": "HSE06 supercell at one k-point, with the atoms held where r²SCAN left them after a search in PBEsol, and corrected for its size", "program": "VASP 6.6.1, with our DFT code for the band gap and the permittivities, and pydefect 0.10.1 for the correction"}, "notes": ["Charges from +1 to −1 were calculated, in a supercell of 72 atoms whose images lie 10.4 Å apart. There, at one mean-value k-point, away from Γ, VASP relaxed 13 defect structures with PBEsol, and then, with r²SCAN, the best at each charge that the defect held. A relaxation stops, often at its first step in the second functional, once it is predicted to gain under 4 meV more in the first or 8 meV in the second, and that gain is counted. One that runs out of steps may have up to 50 meV left. The size correction (after Kumagai and Oba) uses a static permittivity of 7.4 to 13.8 by axis.", "Only the nearest neighbours are listed, so longer bonds may be left out."], "caution": "Some of these results are doubtful; see the notes after them.", "structure": {"cell": {"a": 3.463, "c": 15.542}, "sites": [["K", "2a", 0, 0, 0], ["Nb", "2b", 0, 0, 0.25], ["S", "4f", "1/3", "2/3", 0.1512]], "relaxed_in": "r²SCAN", "starting_structure": "a calculated one from the Materials Project"}, "values": {"host_band_gap_eV": 1.29, "stable_charges": [1, 0], "transition_levels": [{"charges": "+1/0", "above_valence_band_eV": 0.79, "below_conduction_band_eV": 0.49}]}, "ground_state": {"method": "r²SCAN", "program": "our DFT code", "energy_above_hull_meV_per_atom": 0, "magnetic_order": "none"}, "notes_on_the_results": {"notes": ["VASP then ran HSE06 on three of the defect's structures and on the perfect cell, with the atoms held. Those are the states that were stable in r²SCAN or might become so, and the hybrid hasn't tested any other charge. The valence-band top is the perfect cell's highest level, moved by r²SCAN's step from its k-point to the true top, and the gap of 1.3 eV is HSE06's by our DFT code.", "As the Fermi level rises through the gap, the defect's charge goes from +1 to 0. (+1/0) lies 0.79 eV above the valence-band top and 0.49 eV below the conduction-band bottom. No negative state was found to be stable in the gap (though the crossing (0/−1) lies only 0.09 eV inside the conduction band).", "Counting from the valence-band top, the study from r²SCAN's energies, in the same gap, has (+1/0) at 0.79 eV.", "At a charge of +1, it has 3 Nb at 2.61 Å, 3 K at 3.09 Å and 1 S at 3.10 Å, where S had 3 Nb at 2.52 Å, 1 S at 3.07 Å and 3 K at 3.09 Å. At a charge of 0, with one unpaired electron and 64% of the atoms' spin on one Nb, it has 3 Nb at 2.61 to 2.98 Å, 3 K at 2.95 to 3.06 Å and 1 S at 3.23 Å, where S had 3 Nb at 2.52 Å, 1 S at 3.07 Å and 3 K at 3.09 Å, and lies 0.3 Å off the site.", "Another form of this crystal is 5 meV per atom lower, so this one may be unstable to a distortion that this supercell can't hold.", "The remaining notes are on the crystal's structure and ground state.", "At its size, the gap in r²SCAN is typically 20 to 40% too narrow, by our tests, and can be under half the real one."], "on_the_method": {"known_error": "Twenty donors' levels were 0.13 eV from measured ones on average, but the eight deeper than 0.1 eV were 0.3 off and the worst 1.2."}}, "run_times": {"this_property": ["Our DFT code, r²SCAN single point (8 atoms, 98 k-points): 5 s on 4 vCPUs (Intel Xeon).", "Our DFT code, HSE06 single point with band energies (8 atoms, 128 k-points, bands at 5 k-points): 59 s on 16 vCPUs (Intel Xeon).", "Our DFT code, r²SCAN single point with band energies (8 atoms, 162 k-points, bands at 4 k-points): 7 s on 4 vCPUs (Intel Xeon).", "Our DFT code, r²SCAN DFPT Γ-point phonons, permittivity and Born charges with their ground state (8 atoms, 162 k-points, further k-points of its own for the field's response): 16 s on 16 vCPUs (AMD EPYC).", "pydefect, finite-size charge corrections, 15 runs: 2 to 3 s each on 4 vCPUs, summing to 39 s.", "Its runs, timed or not, include those on the perfect crystal, and the semilocal search for the defect's structures."]}}